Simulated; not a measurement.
{"formula": "Ba9In4N", "space_group": "I4/m", "property": "surface energy and work function", "of": {"face": "(1 1 0)", "termination": "Ba, with In at 1.71 Å beneath it as cut"}, "method": {"name": "r²SCAN on a slab", "program": "dft", "known_error": "In our r²SCAN tests on four faces of Fe and Ni, work functions were 0.25 to 1.0 eV too low, and Fe's mean surface energy matched measurement; other magnets' are untested."}, "notes": ["The slab was started in the crystal's magnetic order, and no other was tried at the face.", "The surface stress is rough: in our test on one face of a metal, it went from 0.8 to 1.9 N/m with the mesh and the thickness.", "The cut isn't flat, but goes round some atoms.", "The cut breaks 13.5 Ba–Ba (4.06 to 4.64 Å) and 10.1 Ba–In (3.59 to 3.95 Å) bonds per nm², for the two new faces together.", "The slab is bare and stoichiometric. A learned potential (PET-OMat) chose its cut and starting positions, from which r²SCAN relaxed it. A reconstruction may have been missed, and no other thickness was tried."], "caution": "Some of these results are doubtful; see the notes after them.", "structure": {"cell": {"a": 14.096, "c": 5.958}, "sites": [["Ba", "2a", 0, 0, 0], ["Ba", "8h", 0.1126, 0.3614, 0], ["Ba", "8h", 0.3331, 0.5898, 0], ["In", "8h", 0.1123, 0.7583, 0], ["N", "2b", 0, 0, 0.5]], "relaxed_in": "r²SCAN", "starting_structure": "a calculated one, made by putting other elements into a structure from the Materials Project or the Crystallography Open Database and relaxing it with the learned potential PET-OMat", "slab": {"atoms": 28, "thickness_A": 19.9, "surface_cell": {"a": 5.96, "b": 10.4, "gamma": 73.4}}}, "values": {"surface_energy_J_per_m2": 0.41, "work_function_eV": 2.1, "tensile_surface_stress_averaged_over_directions_N_per_m": 0.3, "outer_atoms_move_out_from_slab_middle_A": {"Ba": -0.49}}, "ground_state": {"method": "r²SCAN", "program": "dft", "energy_above_hull_meV_per_atom": 18, "magnetic_order": "antiferromagnetic"}, "notes_on_the_results": {"notes": ["Those differ slightly, which adds to the error of any difference between the runs, and can by itself fail a check.", "Relaxing moves Ba atoms by up to 1.1 Å, so the values are of a face that has rearranged, and may no longer end as it was cut.", "The remaining notes are on the crystal's structure and ground state.", "DFT often gives a metal weak moments that the real one lacks, so this one's may not be real."]}, "run_times": {"this_property": ["The learned potential PET-OMat, first guess at the structure, which DFT may not use (14 atoms): 11 s on 4 vCPUs (AMD EPYC).", "The learned potential PET-OMat, screening and relaxations of candidate slabs, 4 runs: from 55 s (at most 96 atoms, 1 face) to 7.1 min (at most 96 atoms, 15 faces) on 16 vCPUs (AMD EPYC), summing to 11 min.", "r²SCAN relaxation in a fixed cell, 5 runs (spin-polarised, cell with vacuum): from 4.6 min (28 atoms, 21 k-points, 7 steps) to 32 min (56 atoms, 12 k-points, 7 steps) on 16 vCPUs, summing to 64 min.", "r²SCAN single point, 11 runs (spin-polarised): from 3.0 min (28 atoms, 200 k-points) to 43 min (56 atoms, 20 k-points, cell with vacuum) on 16 vCPUs, summing to 2.4 h.", "r²SCAN relaxation in a fixed cell (56 atoms, 14 k-points, spin-polarised, cell with vacuum, 7 steps): 4.2 h on 32 vCPUs (Intel Xeon).", "r²SCAN relaxation in a fixed cell, with its SCF unconverged, 2 runs (56 atoms, 14 k-points, spin-polarised, cell with vacuum): 77 min and 2.9 h (4 steps) on 32 vCPUs.", "r²SCAN relaxation in a fixed cell, out of memory (56 atoms, 14 k-points, spin-polarised, cell with vacuum): 3 s on 32 vCPUs (AMD EPYC).", "Together these used 326 vCPU-hours.", "These runs were for 6 cuts of its faces together."]}}